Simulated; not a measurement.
{"material": "amorphous Al₂O₃ on GaAs", "family": "amorphous oxides melted in DFT on cubic channels", "design": {"channel": "GaAs", "host": "Al", "guest": null, "share": 0.5, "nitrogen": 0}, "what": "one periodic stack of amorphous Al₂O₃ and GaAs(001), with two interfaces", "formula": "Al62Ga48As40O105", "method": "A stack is periodic, with two abrupt interfaces on GaAs(001), and has no native oxide, interlayer, hydrogen or fixed charge. Both of the channel's faces end in Ga. The insulator has just enough extra anions to take the electrons of the faces' cut bonds. The insulator was first melted and quenched between the faces by the learned potential PET-MAD. It was melted again by Langevin dynamics in r²SCAN (420 eV, Γ point, steps of 3 fs, every mass set to 25 u), for 3.6 ps at 4500 K, and cooled over 8.1 ps. The channel was held as the potential had left it, and its outer three planes were freed below 1100 K. Then r²SCAN relaxed it for up to about eight steps at one k-point, with the channel's inner planes held, and lined up the two sides by the potentials at their atoms. The insulator's edges are medians over 6 cells of the glass alone, which PET-MAD quenched and r²SCAN relaxed. They are from PBE0 with 1/ε∞ of exact exchange, in one snapshot of PET-MAD's zero-point and 300 K vibrations. The channel's edges are HSE06's at r²SCAN's lattice, with the valence edge raised as spin–orbit coupling raises r²SCAN's. The code is our DFT code, but for the channel's lattice and spin–orbit shift and the glass's ε∞, which are VASP's.", "check_against_measurements": {"summary": "This method failed its check, on eight pairs whose measured values were already known, all by internal photoemission in one group. The insulator's conduction edge over the channel's valence edge was 0.46 eV off about its mean miss (root mean square), where 0.35 was asked. The same stacks gave about 0.6 without the DFT melt, and one value for every pair would give 0.22. The edge lay 0.4 eV too low on silicon, on average, with ZrO₂'s 0.9 eV too low, and 0.4 eV too high on Ge and GaAs. Barriers for holes weren't scored. The channel's gap, which the barrier for electrons subtracts, is unchecked, as are the density, the permittivity and the bonds.", "properties": {}}, "caveats": ["The channel's faces keep much of the shape that the potential gave them. In trials, about three quarters of silicon's bonds to the insulator outlasted the DFT melt, and a third of Ge's and GaAs's. A silica-rich glass may melt only in part, as half or more of a silica layer's bonds outlasted it too.", "A stack has a gap if r²SCAN gives it over 0.3 eV at its one k-point. The others are averaged in, and the mean is unsound if they are the majority.", "By our own rule, a cell is partly crystallised if its cations' strongest Bragg peak is over half a perfect crystal's. Glassy ones have 0.15 to 0.4 of it, and some lie between.", "The hybrid's gaps of these glasses can miss those of real films by about 2 eV either way. Silica's is 9.9 eV against a measured 8.9 (Afanas'ev and Stesmans, 2000)."], "against_photoemission": "In this design's mean, the insulator's conduction edge over the channel's valence edge is 0.31 eV above one group's measured value, and the barrier for holes is 0.88 eV above what follows from that group's gap of the insulator. Without the DFT melt, the insulator's conduction edge over the channel's valence edge is 0.15 eV above one group's measured value, and the barrier for holes is 1.05 eV above what follows from that group's gap of the insulator.", "this_stack": {"electron_barrier_ev": 1.875, "hole_barrier_ev": 4.143, "r2scan_gap_at_one_k_point_ev": 1.662}, "mean_of_all_stacks": {"electron_barrier_ev": 2.508, "hole_barrier_ev": 3.51, "percent_with_a_gap": 100.0}, "partly_crystallised": false, "strongest_bragg_peak_of_the_cations": 0.15, "mean_atom_of_the_channel_faces": {"bonds_to_insulator_anions": 2.062, "bonds_to_insulator_cations": 0.312, "bonds_along_the_face": 0.0, "share_with_under_four_bonds": 0.0}, "largest_force_left_ev_angstrom": 0.059, "without_the_dft_melt": {"electron_barrier_ev": 2.413, "hole_barrier_ev": 3.606}, "share_of_face_bonds_that_outlasted_the_dft_melt": 0.29, "share_of_insulator_bonds_that_outlasted_it": 0.11, "oxygen_oxygen_bonds": 0, "structure_from_learned_potential": {"lattice_angstrom": [[11.336, 0.0, 0.0], [0.0, 11.336, 0.0], [0.0, 0.0, 31.212]], "sites_fractional": [["Ga", 0.0042, 0.0268, 0.4435], ["Ga", 0.2368, 0.2449, 0.4431], ["Ga", 0.9793, 0.4968, 0.4527], ["Ga", 0.2727, 0.7794, 0.4513], ["Ga", 0.5084, 0.9939, 0.4452], ["Ga", 0.7786, 0.2897, 0.4639], ["Ga", 0.5052, 0.5297, 0.4557], ["Ga", 0.737, 0.7293, 0.464], ["As", 0.1237, 0.3929, 0.4069], ["As", 0.3846, 0.1323, 0.4054], ["As", 0.1195, 0.8751, 0.4085], ["As", 0.3775, 0.6371, 0.4071], ["As", 0.6301, 0.3862, 0.415], ["As", 0.8606, 0.1447, 0.4087], ["As", 0.6457, 0.8711, 0.4101], ["As", 0.8621, 0.6268, 0.4091], ["Ga", 0.001, 0.2564, 0.3634], ["Ga", 0.2511, 0.0008, 0.3633], ["Ga", 0.9969, 0.7487, 0.3639], ["Ga", 0.255, 0.5088, 0.3625], ["Ga", 0.5094, 0.2604, 0.3642], ["Ga", 0.7534, 0.0059, 0.3628], ["Ga", 0.5064, 0.756, 0.363], ["Ga", 0.7464, 0.4985, 0.3633], ["As", 0.125, 0.125, 0.3178], ["As", 0.375, 0.375, 0.3178], ["As", 0.125, 0.625, 0.3178], ["As", 0.375, 0.875, 0.3178], ["As", 0.625, 0.125, 0.3178], ["As", 0.875, 0.375, 0.3178], ["As", 0.625, 0.625, 0.3178], ["As", 0.875, 0.875, 0.3178], ["Ga", 0.0, 0.0, 0.2724], ["Ga", 0.25, 0.25, 0.2724], ["Ga", 0.0, 0.5, 0.2724], ["Ga", 0.25, 0.75, 0.2724], ["Ga", 0.5, 0.0, 0.2724], ["Ga", 0.75, 0.25, 0.2724], ["Ga", 0.5, 0.5, 0.2724], ["Ga", 0.75, 0.75, 0.2724], ["As", 0.125, 0.375, 0.227], ["As", 0.375, 0.125, 0.227], ["As", 0.125, 0.875, 0.227], ["As", 0.375, 0.625, 0.227], ["As", 0.625, 0.375, 0.227], ["As", 0.875, 0.125, 0.227], ["As", 0.625, 0.875, 0.227], ["As", 0.875, 0.625, 0.227], ["Ga", 0.0, 0.25, 0.1816], ["Ga", 0.25, 0.0, 0.1816], ["Ga", 0.0, 0.75, 0.1816], ["Ga", 0.25, 0.5, 0.1816], ["Ga", 0.5, 0.25, 0.1816], ["Ga", 0.75, 0.0, 0.1816], ["Ga", 0.5, 0.75, 0.1816], ["Ga", 0.75, 0.5, 0.1816], ["As", 0.125, 0.125, 0.1362], ["As", 0.375, 0.375, 0.1362], ["As", 0.125, 0.625, 0.1362], ["As", 0.375, 0.875, 0.1362], ["As", 0.625, 0.125, 0.1362], ["As", 0.875, 0.375, 0.1362], ["As", 0.625, 0.625, 0.1362], ["As", 0.875, 0.875, 0.1362], ["Ga", 0.0032, 0.0032, 0.0921], ["Ga", 0.2496, 0.249, 0.0917], ["Ga", 0.9946, 0.5015, 0.0903], ["Ga", 0.2568, 0.7437, 0.0916], ["Ga", 0.5109, 0.994, 0.0882], ["Ga", 0.7491, 0.2482, 0.0915], ["Ga", 0.494, 0.5058, 0.0889], ["Ga", 0.7497, 0.7469, 0.0871], ["As", 0.1316, 0.3857, 0.0467], ["As", 0.3789, 0.1237, 0.0462], ["As", 0.1304, 0.8731, 0.0501], ["As", 0.3912, 0.6468, 0.0431], ["As", 0.6223, 0.3692, 0.0448], ["As", 0.8815, 0.1323, 0.0479], ["As", 0.6492, 0.8839, 0.036], ["As", 0.8682, 0.6133, 0.0406], ["Ga", 0.0102, 0.2588, 0.0048], ["Ga", 0.2852, 0.9653, 0.0079], ["Ga", 0.0035, 0.7518, 0.0051], ["Ga", 0.2578, 0.519, 0.0053], ["Ga", 0.4719, 0.2733, 0.0021], ["Ga", 0.8264, 0.9779, 0.9959], ["Ga", 0.5478, 0.771, 0.9794], ["Ga", 0.7168, 0.5012, 0.9949], ["Al", 0.727, 0.1591, 0.5611], ["Al", 0.8556, 0.3081, 0.6361], ["O", 0.6975, 0.5498, 0.6882], ["Al", 0.975, 0.3989, 0.826], ["O", 0.1321, 0.0413, 0.6331], ["O", 0.233, 0.8991, 0.8184], ["Al", 0.2708, 0.9889, 0.6135], ["Al", 0.9079, 0.6585, 0.5345], ["O", 0.595, 0.766, 0.9186], ["Al", 0.1307, 0.1279, 0.512], ["O", 0.2324, 0.7591, 0.9074], ["O", 0.082, 0.761, 0.7694], ["O", 0.1994, 0.5043, 0.5387], ["O", 0.6281, 0.7662, 0.5691], ["O", 0.1457, 0.5876, 0.7128], ["O", 0.2228, 0.8627, 0.5857], ["O", 0.3238, 0.7131, 0.7597], ["O", 0.9771, 0.0296, 0.502], ["Al", 0.3178, 0.8766, 0.93], ["Al", 0.9051, 0.8176, 0.6654], ["Al", 0.2467, 0.2287, 0.5908], ["Al", 0.6465, 0.6002, 0.9192], ["Al", 0.814, 0.7321, 0.7913], ["Al", 0.5657, 0.6478, 0.8231], ["Al", 0.1969, 0.7417, 0.7276], ["Al", 0.7201, 0.7974, 0.8843], ["Al", 0.849, 0.5665, 0.6982], ["O", 0.7473, 0.2892, 0.6761], ["Al", 0.3001, 0.3952, 0.5199], ["Al", 0.8858, 0.9852, 0.7525], ["O", 0.0198, 0.0231, 0.7808], ["O", 0.4226, 0.7259, 0.8294], ["O", 0.612, 0.3173, 0.8667], ["O", 0.2056, 0.2713, 0.9314], ["Al", 0.2318, 0.5942, 0.6655], ["O", 0.2372, 0.2635, 0.5021], ["O", 0.579, 0.5514, 0.8701], ["O", 0.5921, 0.6549, 0.4858], ["Al", 0.521, 0.0059, 0.7562], ["Al", 0.3232, 0.7676, 0.5589], ["O", 0.8507, 0.1692, 0.595], ["O", 0.8398, 0.6293, 0.7496], ["Al", 0.0902, 0.2086, 0.8432], ["O", 0.0413, 0.5034, 0.7912], ["O", 0.7725, 0.579, 0.5264], ["O", 0.462, 0.1836, 0.6635], ["Al", 0.6041, 0.3689, 0.5939], ["Al", 0.8763, 0.9448, 0.5326], ["O", 0.7757, 0.8398, 0.6398], ["Al", 0.7374, 0.0699, 0.8987], ["Al", 0.4855, 0.2029, 0.7191], ["O", 0.5458, 0.7518, 0.6678], ["Al", 0.4479, 0.8016, 0.7772], ["O", 0.3954, 0.8541, 0.977], ["Al", 0.024, 0.1782, 0.7569], ["O", 0.0539, 0.8376, 0.6484], ["Al", 0.4985, 0.2215, 0.8903], ["O", 0.7224, 0.4541, 0.9343], ["O", 0.3839, 0.9528, 0.6475], ["O", 0.8521, 0.4504, 0.857], ["O", 0.4561, 0.2354, 0.9446], ["O", 0.0825, 0.3567, 0.8646], ["O", 0.7326, 0.0064, 0.5404], ["O", 0.4695, 0.5281, 0.804], ["O", 0.5155, 0.9351, 0.8065], ["O", 0.6982, 0.7265, 0.8324], ["O", 0.4165, 0.1188, 0.7605], ["Al", 0.8971, 0.5939, 0.8788], ["O", 0.5353, 0.3878, 0.644], ["O", 0.3495, 0.1086, 0.5892], ["Al", 0.3363, 0.3573, 0.9351], ["Al", 0.0866, 0.9714, 0.685], ["O", 0.3887, 0.8995, 0.8824], ["Al", 0.3255, 0.6043, 0.8007], ["O", 0.1985, 0.1878, 0.8053], ["O", 0.3994, 0.3689, 0.8845], ["O", 0.245, 0.7339, 0.5087], ["O", 0.9778, 0.256, 0.8048], ["O", 0.0138, 0.6137, 0.4924], ["Al", 0.5003, 0.4189, 0.8464], ["O", 0.8409, 0.7969, 0.5104], ["O", 0.0537, 0.1268, 0.8898], ["O", 0.4401, 0.3223, 0.8023], ["O", 0.1352, 0.5634, 0.622], ["O", 0.6014, 0.6084, 0.9743], ["Al", 0.2721, 0.5074, 0.5933], ["O", 0.5801, 0.9685, 0.6053], ["O", 0.9299, 0.6833, 0.8331], ["Al", 0.9321, 0.1748, 0.9281], ["O", 0.3779, 0.3208, 0.7174], ["Al", 0.7259, 0.1978, 0.7211], ["O", 0.276, 0.4777, 0.7717], ["Al", 0.1154, 0.2441, 0.6792], ["O", 0.3785, 0.8983, 0.4613], ["O", 0.9356, 0.5261, 0.5717], ["O", 0.2071, 0.6521, 0.8344], ["O", 0.5046, 0.5083, 0.7188], ["O", 0.9674, 0.9626, 0.5795], ["O", 0.4315, 0.8702, 0.5478], ["O", 0.9139, 0.4489, 0.6622], ["Al", 0.3837, 0.3398, 0.6607], ["Al", 0.5816, 0.6415, 0.7113], ["O", 0.5734, 0.4893, 0.5609], ["O", 0.3464, 0.6396, 0.5845], ["O", 0.1089, 0.1828, 0.5659], ["O", 0.92, 0.6623, 0.6618], ["O", 0.5848, 0.0814, 0.8904], ["O", 0.4031, 0.4403, 0.4844], ["Al", 0.2881, 0.7928, 0.8528], ["O", 0.8063, 0.8758, 0.7748], ["Al", 0.6254, 0.6219, 0.5424], ["Al", 0.6339, 0.8237, 0.625], ["Al", 0.1543, 0.634, 0.9278], ["O", 0.8582, 0.1413, 0.7424], ["O", 0.371, 0.4004, 0.9882], ["Al", 0.0942, 0.3978, 0.9189], ["O", 0.6073, 0.3026, 0.734], ["O", 0.0862, 0.328, 0.7271], ["O", 0.182, 0.9013, 0.7231], ["O", 0.523, 0.0258, 0.5048], ["Al", 0.1568, 0.1247, 0.9341], ["O", 0.9714, 0.327, 0.9473], ["O", 0.2881, 0.7337, 0.6778], ["Al", 0.823, 0.4295, 0.5432], ["O", 0.9987, 0.2374, 0.6425], ["O", 0.9354, 0.9346, 0.702], ["Al", 0.5873, 0.9245, 0.5494], ["O", 0.79, 0.6679, 0.9071], ["O", 0.4049, 0.1364, 0.8536], ["O", 0.223, 0.4911, 0.9369], ["O", 0.8923, 0.3973, 0.4878], ["Al", 0.3517, 0.195, 0.8047], ["O", 0.7707, 0.9358, 0.8775], ["O", 0.3233, 0.3589, 0.5753], ["O", 0.9146, 0.8576, 0.9758], ["O", 0.5714, 0.7053, 0.7641], ["O", 0.8149, 0.2143, 0.8897], ["O", 0.3238, 0.4824, 0.6488], ["Al", 0.4937, 0.0988, 0.618], ["O", 0.6177, 0.0841, 0.724], ["Al", 0.1375, 0.4619, 0.7478], ["O", 0.0951, 0.1162, 0.7101], ["Al", 0.066, 0.6535, 0.8086], ["Al", 0.9803, 0.5511, 0.6257], ["O", 0.8118, 0.08, 0.949], ["O", 0.0402, 0.1253, 0.9707], ["O", 0.5907, 0.2045, 0.5865], ["Al", 0.3726, 0.9742, 0.5117], ["O", 0.744, 0.273, 0.5212], ["O", 0.2332, 0.0186, 0.5174], ["Al", 0.4096, 0.8326, 0.6795], ["Al", 0.4809, 1.0, 0.8572], ["Al", 0.7497, 0.3583, 0.8891], ["O", 0.1117, 0.1448, 0.4547], ["O", 0.0358, 0.7294, 0.56], ["Al", 0.6213, 0.4098, 0.6908], ["Al", 0.4232, 0.4234, 0.7578], ["O", 0.7645, 0.3809, 0.5945], ["O", 0.2392, 0.268, 0.646], ["O", 0.1243, 0.6614, 0.9811], ["Al", 0.0703, 0.8509, 0.5934], ["O", 0.0318, 0.5597, 0.904], ["Al", 0.1335, 0.6373, 0.5264], ["Al", 0.1311, 0.9147, 0.7784], ["O", 0.2434, 0.0037, 0.9481], ["O", 0.4515, 0.8891, 0.7299], ["Al", 0.0007, 0.1166, 0.6022]]}, "structure_after_r2scan_melt": {"lattice_angstrom": [[11.336, 0.0, 0.0], [0.0, 11.336, 0.0], [0.0, 0.0, 31.212]], "sites_fractional": [["Ga", 0.005, 0.0228, 0.45], ["Ga", 0.2277, 0.2332, 0.4544], ["Ga", 0.9737, 0.4847, 0.4487], ["Ga", 0.2865, 0.7794, 0.4619], ["Ga", 0.4958, 0.0107, 0.4521], ["Ga", 0.7848, 0.2697, 0.4604], ["Ga", 0.5317, 0.532, 0.4604], ["Ga", 0.7408, 0.7447, 0.4611], ["As", 0.1278, 0.3795, 0.4088], ["As", 0.3697, 0.1309, 0.4075], ["As", 0.1273, 0.8709, 0.4144], ["As", 0.3874, 0.6334, 0.415], ["As", 0.629, 0.3771, 0.4167], ["As", 0.8754, 0.1357, 0.4071], ["As", 0.6358, 0.8868, 0.4145], ["As", 0.8626, 0.6309, 0.4083], ["Ga", 0.005, 0.2563, 0.3623], ["Ga", 0.2486, 0.0016, 0.3644], ["Ga", 0.0008, 0.7512, 0.364], ["Ga", 0.2545, 0.5025, 0.3648], ["Ga", 0.5027, 0.255, 0.3645], ["Ga", 0.7541, 0.0043, 0.3642], ["Ga", 0.5062, 0.7626, 0.3662], ["Ga", 0.7434, 0.4978, 0.3648], ["As", 0.125, 0.125, 0.3178], ["As", 0.375, 0.375, 0.3178], ["As", 0.125, 0.625, 0.3178], ["As", 0.375, 0.875, 0.3178], ["As", 0.625, 0.125, 0.3178], ["As", 0.875, 0.375, 0.3178], ["As", 0.625, 0.625, 0.3178], ["As", 0.875, 0.875, 0.3178], ["Ga", 0.0, 0.0, 0.2724], ["Ga", 0.25, 0.25, 0.2724], ["Ga", 0.0, 0.5, 0.2724], ["Ga", 0.25, 0.75, 0.2724], ["Ga", 0.5, 0.0, 0.2724], ["Ga", 0.75, 0.25, 0.2724], ["Ga", 0.5, 0.5, 0.2724], ["Ga", 0.75, 0.75, 0.2724], ["As", 0.125, 0.375, 0.227], ["As", 0.375, 0.125, 0.227], ["As", 0.125, 0.875, 0.227], ["As", 0.375, 0.625, 0.227], ["As", 0.625, 0.375, 0.227], ["As", 0.875, 0.125, 0.227], ["As", 0.625, 0.875, 0.227], ["As", 0.875, 0.625, 0.227], ["Ga", 0.0, 0.25, 0.1816], ["Ga", 0.25, 0.0, 0.1816], ["Ga", 0.0, 0.75, 0.1816], ["Ga", 0.25, 0.5, 0.1816], ["Ga", 0.5, 0.25, 0.1816], ["Ga", 0.75, 0.0, 0.1816], ["Ga", 0.5, 0.75, 0.1816], ["Ga", 0.75, 0.5, 0.1816], ["As", 0.125, 0.125, 0.1362], ["As", 0.375, 0.375, 0.1362], ["As", 0.125, 0.625, 0.1362], ["As", 0.375, 0.875, 0.1362], ["As", 0.625, 0.125, 0.1362], ["As", 0.875, 0.375, 0.1362], ["As", 0.625, 0.625, 0.1362], ["As", 0.875, 0.875, 0.1362], ["Ga", 0.0023, 0.9986, 0.0894], ["Ga", 0.2503, 0.25, 0.089], ["Ga", 0.0024, 0.5011, 0.0883], ["Ga", 0.2483, 0.7437, 0.0929], ["Ga", 0.5083, 0.9973, 0.0892], ["Ga", 0.7541, 0.2437, 0.0863], ["Ga", 0.4991, 0.4976, 0.0917], ["Ga", 0.7395, 0.7615, 0.09], ["As", 0.1484, 0.3932, 0.0425], ["As", 0.379, 0.1259, 0.0446], ["As", 0.1197, 0.867, 0.0447], ["As", 0.3751, 0.6264, 0.0469], ["As", 0.6237, 0.3696, 0.0451], ["As", 0.9, 0.1286, 0.0353], ["As", 0.6403, 0.8959, 0.0413], ["As", 0.8649, 0.6271, 0.0465], ["Ga", 0.026, 0.2772, 0.9957], ["Ga", 0.2784, 0.9679, 0.0075], ["Ga", 0.9711, 0.7555, 0.9985], ["Ga", 0.2923, 0.4955, 0.9908], ["Ga", 0.485, 0.2681, 0.9941], ["Ga", 0.8632, 0.0062, 0.9706], ["Ga", 0.506, 0.7586, 0.0083], ["Ga", 0.7164, 0.5258, 0.0038], ["Al", 0.4991, 0.4543, 0.5633], ["Al", 0.4422, 0.9944, 0.616], ["O", 0.1798, 0.3056, 0.6016], ["Al", 0.9916, 0.3661, 0.7474], ["O", 0.9402, 0.9985, 0.5081], ["O", 0.1318, 0.3514, 0.7171], ["Al", 0.2687, 0.2687, 0.7235], ["Al", 0.9546, 0.8742, 0.5473], ["O", 0.7704, 0.9895, 0.9179], ["Al", 0.8431, 0.0968, 0.5442], ["O", 0.4027, 0.9726, 0.888], ["O", 0.6257, 0.8123, 0.7315], ["O", 0.1282, 0.112, 0.4763], ["O", 0.2376, 0.1099, 0.5558], ["O", 0.5145, 0.6539, 0.8058], ["O", 0.1118, 0.918, 0.547], ["O", 0.4363, 0.9327, 0.6739], ["O", 0.8355, 0.78, 0.5094], ["Al", 0.3334, 0.885, 0.9288], ["Al", 0.1803, 0.5132, 0.7137], ["Al", 0.407, 0.1664, 0.7786], ["Al", 0.5576, 0.9543, 0.8742], ["Al", 0.7794, 0.8171, 0.7205], ["Al", 0.527, 0.5393, 0.8487], ["Al", 0.0355, 0.5015, 0.8419], ["Al", 0.3184, 0.0747, 0.8582], ["Al", 0.1933, 0.7528, 0.8498], ["O", 0.8293, 0.8292, 0.6655], ["Al", 0.382, 0.136, 0.5322], ["Al", 0.6733, 0.0958, 0.6391], ["O", 0.1833, 0.1449, 0.7026], ["O", 0.0481, 0.528, 0.7437], ["O", 0.8231, 0.3224, 0.8838], ["O", 0.4991, 0.191, 0.9441], ["Al", 0.3152, 0.4017, 0.5208], ["O", 0.0691, 0.1421, 0.6318], ["O", 0.8397, 0.8405, 0.9729], ["O", 0.4495, 0.4776, 0.5084], ["Al", 0.5031, 0.3287, 0.6803], ["Al", 0.2222, 0.8288, 0.5709], ["O", 0.9466, 0.2195, 0.7238], ["O", 0.9845, 0.3382, 0.6474], ["Al", 0.106, 0.0234, 0.728], ["O", 0.7308, 0.1328, 0.7557], ["O", 0.9595, 0.394, 0.5711], ["O", 0.3993, 0.1467, 0.7236], ["Al", 0.9003, 0.9631, 0.6479], ["Al", 0.0979, 0.0704, 0.5305], ["O", 0.7299, 0.1751, 0.5935], ["Al", 0.8811, 0.028, 0.8795], ["Al", 0.6445, 0.0825, 0.8104], ["O", 0.5694, 0.8049, 0.5437], ["Al", 0.7519, 0.829, 0.9229], ["O", 0.3945, 0.8575, 0.9791], ["Al", 0.9077, 0.5773, 0.7567], ["O", 0.623, 0.3659, 0.7188], ["Al", 0.505, 0.2271, 0.8911], ["O", 0.6853, 0.5349, 0.8486], ["O", 0.3661, 0.8998, 0.5789], ["O", 0.9821, 0.3665, 0.8052], ["O", 0.2289, 0.9858, 0.9502], ["O", 0.0718, 0.6625, 0.8585], ["O", 0.7515, 0.1966, 0.5108], ["O", 0.5699, 0.9359, 0.8149], ["O", 0.834, 0.9339, 0.7526], ["O", 0.5817, 0.1083, 0.8649], ["O", 0.1688, 0.0624, 0.8719], ["Al", 0.8576, 0.4182, 0.9281], ["O", 0.2962, 0.2785, 0.7803], ["O", 0.5124, 0.1059, 0.5001], ["Al", 0.5479, 0.5135, 0.9442], ["Al", 0.3684, 0.5917, 0.7915], ["O", 0.6086, 0.8328, 0.9027], ["Al", 0.33, 0.035, 0.6925], ["O", 0.8468, 0.4449, 0.7311], ["O", 0.8363, 0.7189, 0.8921], ["O", 0.135, 0.542, 0.5794], ["O", 0.9881, 0.1652, 0.5549], ["O", 0.9921, 0.5678, 0.5025], ["Al", 0.7018, 0.3813, 0.8574], ["O", 0.7054, 0.0066, 0.5417], ["O", 0.1212, 0.214, 0.9549], ["O", 0.1776, 0.4343, 0.8469], ["O", 0.9868, 0.9979, 0.6943], ["O", 0.5874, 0.6288, 0.9814], ["Al", 0.6203, 0.1499, 0.5428], ["O", 0.168, 0.7708, 0.6169], ["O", 0.8493, 0.6924, 0.7333], ["Al", 0.1213, 0.0842, 0.9279], ["O", 0.5493, 0.2048, 0.7915], ["Al", 0.5567, 0.59, 0.6408], ["O", 0.5841, 0.2154, 0.6539], ["Al", 0.0531, 0.2322, 0.6807], ["O", 0.2897, 0.7509, 0.5241], ["O", 0.479, 0.1142, 0.5764], ["O", 0.193, 0.8733, 0.8161], ["O", 0.4187, 0.457, 0.8196], ["O", 0.8898, 0.9599, 0.5907], ["O", 0.6019, 0.9691, 0.6191], ["O", 0.182, 0.5376, 0.6583], ["Al", 0.8053, 0.6935, 0.6372], ["Al", 0.5743, 0.796, 0.7873], ["O", 0.322, 0.085, 0.6384], ["O", 0.9817, 0.7284, 0.5686], ["O", 0.9337, 0.5978, 0.6355], ["O", 0.9511, 0.5053, 0.8952], ["O", 0.0623, 0.0583, 0.7776], ["O", 0.3376, 0.2586, 0.5009], ["Al", 0.0683, 0.021, 0.8306], ["O", 0.7085, 0.4778, 0.9427], ["Al", 0.423, 0.8337, 0.5312], ["Al", 0.6565, 0.6633, 0.5494], ["Al", 0.3184, 0.6132, 0.8976], ["O", 0.7362, 0.7725, 0.8115], ["O", 0.4439, 0.4224, 0.9731], ["Al", 0.9815, 0.6548, 0.9052], ["O", 0.3541, 0.3488, 0.688], ["O", 0.5496, 0.5903, 0.5823], ["O", 0.9039, 0.5792, 0.814], ["O", 0.3991, 0.9002, 0.4808], ["Al", 0.8958, 0.2704, 0.8349], ["O", 0.9065, 0.3703, 0.9761], ["O", 0.2901, 0.5618, 0.7467], ["Al", 0.8906, 0.6477, 0.533], ["O", 0.7044, 0.5969, 0.6645], ["O", 0.3006, 0.6469, 0.8385], ["Al", 0.6684, 0.8905, 0.5753], ["O", 0.3647, 0.2264, 0.8612], ["O", 0.7503, 0.3091, 0.81], ["O", 0.9636, 0.1419, 0.8515], ["O", 0.634, 0.6408, 0.4889], ["Al", 0.3004, 0.3571, 0.8311], ["O", 0.9801, 0.0246, 0.927], ["O", 0.4767, 0.6858, 0.6706], ["O", 0.2535, 0.5364, 0.9378], ["O", 0.3493, 0.0414, 0.8038], ["O", 0.5622, 0.367, 0.8781], ["O", 0.4205, 0.8163, 0.7576], ["Al", 0.8565, 0.0813, 0.726], ["O", 0.2378, 0.9446, 0.7281], ["Al", 0.0217, 0.2649, 0.5963], ["O", 0.7922, 0.0623, 0.6718], ["Al", 0.3037, 0.9062, 0.7778], ["Al", 0.4845, 0.8079, 0.7036], ["O", 0.9551, 0.9129, 0.8445], ["O", 0.7738, 0.0246, 0.8333], ["O", 0.5417, 0.4309, 0.639], ["Al", 0.2158, 0.1547, 0.6101], ["O", 0.586, 0.3245, 0.5615], ["O", 0.1719, 0.4096, 0.5058], ["Al", 0.0752, 0.6539, 0.6123], ["Al", 0.8328, 0.8991, 0.8071], ["Al", 0.7883, 0.6523, 0.8419], ["O", 0.909, 0.3583, 0.4733], ["O", 0.778, 0.5663, 0.5554], ["Al", 0.6699, 0.2736, 0.7625], ["Al", 0.7369, 0.4564, 0.6917], ["O", 0.7249, 0.7559, 0.5944], ["O", 0.3495, 0.4328, 0.5776], ["O", 0.4715, 0.5812, 0.8998], ["Al", 0.6532, 0.3145, 0.6129], ["O", 0.0374, 0.695, 0.9524], ["Al", 0.0621, 0.467, 0.5367], ["Al", 0.9038, 0.4484, 0.6208], ["O", 0.2678, 0.7667, 0.9025], ["O", 0.768, 0.3923, 0.6398], ["Al", 0.228, 0.4534, 0.6136]]}, "structure_after_r2scan": {"lattice_angstrom": [[11.336, 0.0, 0.0], [0.0, 11.336, 0.0], [0.0, 0.0, 31.212]], "sites_fractional": [["Ga", 0.0003, 0.0206, 0.4503], ["Ga", 0.2234, 0.2323, 0.4554], ["Ga", 0.9714, 0.487, 0.4484], ["Ga", 0.2785, 0.7807, 0.4624], ["Ga", 0.491, 0.0092, 0.4519], ["Ga", 0.7809, 0.2715, 0.4614], ["Ga", 0.5296, 0.5311, 0.4604], ["Ga", 0.74, 0.7429, 0.4604], ["As", 0.1264, 0.38, 0.4092], ["As", 0.3651, 0.1282, 0.407], ["As", 0.1235, 0.8709, 0.4149], ["As", 0.3803, 0.6337, 0.4151], ["As", 0.6275, 0.3763, 0.4164], ["As", 0.87, 0.135, 0.4073], ["As", 0.6318, 0.8836, 0.4139], ["As", 0.8623, 0.6306, 0.4081], ["Ga", 0.0038, 0.2539, 0.3628], ["Ga", 0.2465, 0.9962, 0.3636], ["Ga", 0.9996, 0.7487, 0.3647], ["Ga", 0.2554, 0.5038, 0.3651], ["Ga", 0.501, 0.2537, 0.3655], ["Ga", 0.7524, 0.0016, 0.3635], ["Ga", 0.5037, 0.755, 0.3658], ["Ga", 0.7441, 0.4958, 0.3642], ["As", 0.125, 0.125, 0.3178], ["As", 0.375, 0.375, 0.3178], ["As", 0.125, 0.625, 0.3178], ["As", 0.375, 0.875, 0.3178], ["As", 0.625, 0.125, 0.3178], ["As", 0.875, 0.375, 0.3178], ["As", 0.625, 0.625, 0.3178], ["As", 0.875, 0.875, 0.3178], ["Ga", 0.0, 0.0, 0.2724], ["Ga", 0.25, 0.25, 0.2724], ["Ga", 0.0, 0.5, 0.2724], ["Ga", 0.25, 0.75, 0.2724], ["Ga", 0.5, 0.0, 0.2724], ["Ga", 0.75, 0.25, 0.2724], ["Ga", 0.5, 0.5, 0.2724], ["Ga", 0.75, 0.75, 0.2724], ["As", 0.125, 0.375, 0.227], ["As", 0.375, 0.125, 0.227], ["As", 0.125, 0.875, 0.227], ["As", 0.375, 0.625, 0.227], ["As", 0.625, 0.375, 0.227], ["As", 0.875, 0.125, 0.227], ["As", 0.625, 0.875, 0.227], ["As", 0.875, 0.625, 0.227], ["Ga", 0.0, 0.25, 0.1816], ["Ga", 0.25, 0.0, 0.1816], ["Ga", 0.0, 0.75, 0.1816], ["Ga", 0.25, 0.5, 0.1816], ["Ga", 0.5, 0.25, 0.1816], ["Ga", 0.75, 0.0, 0.1816], ["Ga", 0.5, 0.75, 0.1816], ["Ga", 0.75, 0.5, 0.1816], ["As", 0.125, 0.125, 0.1362], ["As", 0.375, 0.375, 0.1362], ["As", 0.125, 0.625, 0.1362], ["As", 0.375, 0.875, 0.1362], ["As", 0.625, 0.125, 0.1362], ["As", 0.875, 0.375, 0.1362], ["As", 0.625, 0.625, 0.1362], ["As", 0.875, 0.875, 0.1362], ["Ga", 0.0009, 0.0002, 0.0882], ["Ga", 0.2501, 0.2511, 0.0887], ["Ga", 0.007, 0.4969, 0.0881], ["Ga", 0.2469, 0.7474, 0.0909], ["Ga", 0.5054, 0.9984, 0.0889], ["Ga", 0.7554, 0.2424, 0.087], ["Ga", 0.5008, 0.4974, 0.0905], ["Ga", 0.7414, 0.7588, 0.0898], ["As", 0.1478, 0.3891, 0.0399], ["As", 0.3809, 0.1313, 0.0424], ["As", 0.1176, 0.8652, 0.0436], ["As", 0.3762, 0.6268, 0.0466], ["As", 0.6252, 0.3687, 0.044], ["As", 0.8949, 0.1275, 0.0351], ["As", 0.642, 0.8965, 0.0418], ["As", 0.8674, 0.6236, 0.0467], ["Ga", 0.0195, 0.2763, 0.9937], ["Ga", 0.2784, 0.9694, 0.0076], ["Ga", 0.967, 0.7544, 0.9983], ["Ga", 0.2965, 0.4984, 0.9896], ["Ga", 0.49, 0.2727, 0.9921], ["Ga", 0.8574, 0.0017, 0.9702], ["Ga", 0.5082, 0.7591, 0.0093], ["Ga", 0.7253, 0.5214, 0.0022], ["Al", 0.4971, 0.4505, 0.5638], ["Al", 0.4398, 0.9895, 0.6168], ["O", 0.1789, 0.301, 0.6021], ["Al", 0.9868, 0.3609, 0.7465], ["O", 0.9379, 0.9947, 0.5074], ["O", 0.1288, 0.3445, 0.7158], ["Al", 0.2664, 0.2616, 0.7227], ["Al", 0.9514, 0.8681, 0.5469], ["O", 0.7666, 0.9856, 0.9178], ["Al", 0.8399, 0.0905, 0.5442], ["O", 0.4016, 0.9709, 0.8885], ["O", 0.6207, 0.81, 0.731], ["O", 0.1234, 0.1126, 0.4767], ["O", 0.2354, 0.105, 0.5553], ["O", 0.5162, 0.6449, 0.8044], ["O", 0.1076, 0.9139, 0.5464], ["O", 0.4319, 0.9266, 0.6747], ["O", 0.8366, 0.7765, 0.509], ["Al", 0.3284, 0.8879, 0.929], ["Al", 0.1777, 0.507, 0.713], ["Al", 0.403, 0.1615, 0.7783], ["Al", 0.5547, 0.9505, 0.8737], ["Al", 0.775, 0.8099, 0.72], ["Al", 0.5279, 0.526, 0.8464], ["Al", 0.0332, 0.4983, 0.8415], ["Al", 0.317, 0.0727, 0.8583], ["Al", 0.1893, 0.7507, 0.851], ["O", 0.8308, 0.8209, 0.6657], ["Al", 0.3812, 0.1353, 0.5329], ["Al", 0.6717, 0.0916, 0.6388], ["O", 0.1772, 0.1385, 0.7028], ["O", 0.0458, 0.5233, 0.744], ["O", 0.822, 0.3157, 0.8823], ["O", 0.5071, 0.2003, 0.9419], ["Al", 0.3118, 0.4011, 0.5209], ["O", 0.0683, 0.1336, 0.6308], ["O", 0.8347, 0.8354, 0.9723], ["O", 0.4476, 0.4747, 0.5084], ["Al", 0.4991, 0.3242, 0.6806], ["Al", 0.2187, 0.8259, 0.5708], ["O", 0.9431, 0.2126, 0.7234], ["O", 0.981, 0.3305, 0.6466], ["Al", 0.1036, 0.0156, 0.7277], ["O", 0.7283, 0.123, 0.7551], ["O", 0.9563, 0.3886, 0.5704], ["O", 0.3921, 0.1414, 0.7234], ["Al", 0.8978, 0.9568, 0.648], ["Al", 0.0933, 0.0663, 0.5304], ["O", 0.7263, 0.1731, 0.5938], ["Al", 0.8772, 0.0215, 0.8789], ["Al", 0.6402, 0.0744, 0.8094], ["O", 0.568, 0.8015, 0.543], ["Al", 0.7473, 0.8252, 0.9231], ["O", 0.3912, 0.857, 0.9794], ["Al", 0.9056, 0.5714, 0.7565], ["O", 0.6201, 0.3628, 0.7191], ["Al", 0.5047, 0.2274, 0.8882], ["O", 0.6876, 0.5308, 0.8461], ["O", 0.3641, 0.8938, 0.5789], ["O", 0.9817, 0.3588, 0.8043], ["O", 0.2266, 0.9911, 0.9504], ["O", 0.0707, 0.6584, 0.8601], ["O", 0.7496, 0.1922, 0.5112], ["O", 0.5635, 0.929, 0.8149], ["O", 0.8361, 0.9246, 0.7519], ["O", 0.5785, 0.1062, 0.8638], ["O", 0.1685, 0.057, 0.8714], ["Al", 0.8523, 0.4127, 0.9261], ["O", 0.2925, 0.2718, 0.7796], ["O", 0.5098, 0.1035, 0.5], ["Al", 0.5515, 0.5225, 0.9439], ["Al", 0.3669, 0.5905, 0.791], ["O", 0.6049, 0.8301, 0.9025], ["Al", 0.3247, 0.03, 0.6926], ["O", 0.8443, 0.4374, 0.731], ["O", 0.8299, 0.7147, 0.8919], ["O", 0.13, 0.5362, 0.5782], ["O", 0.9844, 0.161, 0.5547], ["O", 0.9937, 0.569, 0.5016], ["Al", 0.7051, 0.3777, 0.8536], ["O", 0.7037, 0.003, 0.543], ["O", 0.1093, 0.2161, 0.9512], ["O", 0.1715, 0.4297, 0.8447], ["O", 0.9863, 0.9918, 0.6935], ["O", 0.5968, 0.6358, 0.9803], ["Al", 0.6185, 0.147, 0.5427], ["O", 0.1673, 0.7657, 0.6172], ["O", 0.8344, 0.6793, 0.7325], ["Al", 0.1168, 0.0826, 0.9268], ["O", 0.5477, 0.1967, 0.7883], ["Al", 0.5537, 0.5852, 0.6409], ["O", 0.5804, 0.2101, 0.6542], ["Al", 0.0495, 0.2229, 0.6802], ["O", 0.2858, 0.7478, 0.524], ["O", 0.4766, 0.11, 0.5766], ["O", 0.1874, 0.8694, 0.8159], ["O", 0.4097, 0.4547, 0.8184], ["O", 0.8882, 0.9557, 0.5908], ["O", 0.5998, 0.9624, 0.6205], ["O", 0.1754, 0.5321, 0.6569], ["Al", 0.8034, 0.688, 0.6372], ["Al", 0.5727, 0.788, 0.7873], ["O", 0.3195, 0.078, 0.6385], ["O", 0.9762, 0.7243, 0.57], ["O", 0.9298, 0.5905, 0.6343], ["O", 0.9469, 0.5017, 0.8939], ["O", 0.0544, 0.0464, 0.7773], ["O", 0.3338, 0.2564, 0.5017], ["Al", 0.0678, 0.0078, 0.8296], ["O", 0.7075, 0.4743, 0.9415], ["Al", 0.4222, 0.8295, 0.5313], ["Al", 0.6541, 0.6598, 0.5498], ["Al", 0.323, 0.6189, 0.8965], ["O", 0.7343, 0.7701, 0.8108], ["O", 0.4481, 0.4286, 0.972], ["Al", 0.9761, 0.6539, 0.9051], ["O", 0.3508, 0.3462, 0.6877], ["O", 0.5478, 0.5867, 0.5829], ["O", 0.9043, 0.5782, 0.8131], ["O", 0.3961, 0.8952, 0.4803], ["Al", 0.8954, 0.261, 0.8338], ["O", 0.8994, 0.3714, 0.9753], ["O", 0.2879, 0.5609, 0.7459], ["Al", 0.8901, 0.6437, 0.5328], ["O", 0.6999, 0.5926, 0.6646], ["O", 0.299, 0.6474, 0.8382], ["Al", 0.6653, 0.8875, 0.5763], ["O", 0.3603, 0.2251, 0.8604], ["O", 0.7511, 0.3009, 0.8075], ["O", 0.9606, 0.1327, 0.8511], ["O", 0.6336, 0.6371, 0.4887], ["Al", 0.2933, 0.3527, 0.8292], ["O", 0.977, 0.0172, 0.927], ["O", 0.4731, 0.6799, 0.6707], ["O", 0.2564, 0.5445, 0.9371], ["O", 0.3441, 0.0366, 0.8037], ["O", 0.5629, 0.3645, 0.8717], ["O", 0.4152, 0.8089, 0.7593], ["Al", 0.8553, 0.0725, 0.7256], ["O", 0.2369, 0.9366, 0.7276], ["Al", 0.0201, 0.2599, 0.5964], ["O", 0.7899, 0.0561, 0.6714], ["Al", 0.2998, 0.9003, 0.7778], ["Al", 0.4782, 0.8003, 0.7039], ["O", 0.9528, 0.9052, 0.8445], ["O", 0.7699, 0.0186, 0.833], ["O", 0.5394, 0.4266, 0.6397], ["Al", 0.2135, 0.1494, 0.6094], ["O", 0.582, 0.322, 0.5621], ["O", 0.1685, 0.4064, 0.5056], ["Al", 0.0731, 0.6478, 0.6125], ["Al", 0.8313, 0.8952, 0.8072], ["Al", 0.7875, 0.6497, 0.841], ["O", 0.9033, 0.364, 0.4744], ["O", 0.7772, 0.5632, 0.5544], ["Al", 0.6687, 0.2644, 0.7607], ["Al", 0.7331, 0.453, 0.6914], ["O", 0.723, 0.7518, 0.5945], ["O", 0.3467, 0.4313, 0.5768], ["O", 0.4773, 0.5793, 0.8973], ["Al", 0.6492, 0.3093, 0.613], ["O", 0.0348, 0.6963, 0.952], ["Al", 0.0563, 0.4624, 0.5356], ["Al", 0.8995, 0.4413, 0.6196], ["O", 0.2682, 0.7701, 0.901], ["O", 0.7645, 0.3875, 0.6399], ["Al", 0.2235, 0.449, 0.6123]]}, "definitions": "The barrier for holes is the channel's valence edge less the insulator's, and that for electrons is the insulator's conduction edge less the channel's. By our own rule, the glass's valence edge passes over one filled level for every 20 anions, which in oxides usually puts it 0.2 to 0.7 eV under the highest, and with nitrogen can put it further. Its conduction edge passes over up to as many empty levels that are spread over fewer than ten atoms.", "run_times": ["r²SCAN and HSE06 on the channel's crystal in our DFT code (8 atoms): 46 s on 16 vCPUs (Intel Xeon).", "melt, quench and vibrations of the glass with PET-MAD, 6 runs (125 atoms): 1,840 to 2,189 s each on 4 vCPUs (Intel Xeon).", "r²SCAN relaxation of the glass in our DFT code, 6 runs (125 atoms): 111 to 282 s each on 16 vCPUs (AMD EPYC, Intel Xeon).", "levels of the glass in our DFT code, once with HSE06 and twice with dielectric-dependent PBE0, 6 runs (125 atoms): 141 to 354 s each on 16 vCPUs (AMD EPYC, Intel Xeon).", "melt and quench of the insulator on the channel with PET-MAD, 10 runs (255 atoms): 666 to 1,733 s each on 16 vCPUs (AMD EPYC, Intel Xeon).", "r²SCAN dynamics of the stack in our DFT code, 390 runs (255 atoms): 588 to 5,120 s each on 16 vCPUs (AMD EPYC, Intel Xeon).", "r²SCAN relaxation of the stack in our DFT code, 20 runs (255 atoms): 147 to 330 s each on 16 vCPUs (AMD EPYC, Intel Xeon)."]}